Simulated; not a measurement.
{"formula": "Nb2AlC", "space_group": "P6_3/mmc", "property": "dilute substitutional solute", "of": {"solute": "N", "on_the_site_of": "C"}, "method": {"name": "r²SCAN supercell, relaxed in a fixed cell and corrected for its strain", "program": "dft", "known_error": "In pure non-magnetic metals, plain r²SCAN missed 22 measured heats of solution by 0.13 eV on average and up to 0.5, 32 changes of volume by 0.6 Å³ and up to 3.8, with transition metals' the worst, and 18 bindings with a vacancy by 0.07 eV and up to 0.2, and all three heats at saturation were 0.3 to 0.7 eV too high; no compound was checked."}, "notes": ["One atom of N took the place of one of C in a supercell of 72 atoms that repeats every 9.3 Å, and the atoms were relaxed in the fixed cell.", "Only the kinds of vacancy beside the solute were calculated, and the host's commonest may be another."], "structure": {"cell": {"a": 3.104, "c": 13.954}, "sites": [["Nb", "4f", "1/3", "2/3", 0.5894], ["Al", "2c", "1/3", "2/3", 0.25], ["C", "2a", 0, 0, 0]], "relaxed_in": "r²SCAN", "starting_structure": "a calculated one from the Materials Project"}, "values": {"replaces": "C", "heat_of_solution_from_its_element_eV": -1.87, "chemical_potential_of_the_replaced_atom_for_that_heat_from_its_element_eV": -1.0, "heat_of_solution_at_saturation_eV": 0.9, "change_of_volume_Å3_per_solute_atom": 0.8, "strongest_binding_with_a_neighbouring_vacancy_that_is_not_rare_at_that_chemical_potential_eV": 0.22, "that_vacancy_is_of": "C"}, "ground_state": {"method": "r²SCAN", "program": "dft", "energy_above_hull_meV_per_atom": 1, "magnetic_order": "none"}, "notes_on_the_results": {"notes": ["Its heat of solution on C is −1.87 eV, counted from N₂ molecules, so dissolving it gives off heat. That is for the growth of the host that favours the solute most, with a chemical potential, counted from the element at 0 K, of −1.00 eV for C, in equilibrium with solid NbAl₃ from the Materials Project, solid Nb₆C₅ from the Materials Project and solid Nb₃Al₂C from the Materials Project. At saturation the heat on C is 0.90 eV, with chemical potentials, counted from the elements at 0 K, of −2.77 eV for N and −1.00 eV for C, in equilibrium with solid NbAl₃ from the Materials Project, solid Nb₆C₅ from the Materials Project, solid Nb₃Al₂C from the Materials Project and solid AlN from the Materials Project. The higher the heat at saturation, the less dissolves there. The other elements' sites weren't calculated, and may be cheaper.", "Relaxing moves the nearest atoms: 6 Nb by 0.01 Å inwards. The N stays on the site, and as nearest neighbours has 6 Nb at 2.17 Å. By the cell's stress and the host's bulk modulus, each atom of N would swell the crystal by 0.8 Å³, or 5% of a mean atom's volume. This state has no moments, and no run started with one on the solute.", "Its binding energy with a vacancy of C at 3.10 Å is 0.22 eV, so they attract. There the N, which is on C, hardly moves towards the empty site or away. With other neighbours it is 0.67 eV for Nb at 2.18 Å. Each is counted from the solute and the vacancy in cells of their own, with every cell corrected for its strain. A lone vacancy takes 1.47 eV on C and 3.54 eV on Nb, in the growth for which the heat of solution is given. A kind that takes over 0.3 eV more than the cheapest is rare, and its binding doesn't count.", "No site between the atoms was calculated. Each cell was relaxed again after the N, or a lone vacancy's neighbour, had been pushed 0.3 Å off its place, so that no symmetry could hold it. That gained no more than 0.02 eV. A lower form may still have been missed. Zero-point motion and the entropy of vibrations are left out."]}, "run_times": {"this_property": ["Choice of a supercell: 4 s on 16 vCPUs (AMD EPYC).", "r²SCAN single point (8 atoms, 2,205 k-points): 12 s on 4 vCPUs (AMD EPYC).", "r²SCAN single point, 2 runs (8 atoms, 2,205 k-points): 15 to 16 s each on 4 vCPUs (AMD EPYC).", "r²SCAN single point, 10 runs: from 24 s (71 atoms, 18 k-points, spin-polarised) to 4.1 min (71 atoms, 245 k-points) on 16 vCPUs (AMD EPYC), summing to 15 min.", "r²SCAN relaxation in a fixed cell, 15 runs (18 k-points): from 18 s (72 atoms, 4 steps) to 70 s (71 atoms, 6 steps) on 16 vCPUs (AMD EPYC), summing to 10 min.", "Together these used 6.9 vCPU-hours.", "Its runs, timed or not, include those on the perfect crystal, but not any shared ones behind its elements' energies and its competing phases."]}}